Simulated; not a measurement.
{"formula": "CeAm2TaO6", "space_group": "P2_1/c", "property": "orbital make-up of the electronic states", "method": {"name": "r²SCAN+U (U = 1 eV on Ce), with Löwdin's projections of the states", "program": "dft", "known_error": "We haven't tested it with a U on an f shell, and without a U another choice of orbitals often changes a share by 10 to 60% of itself, and typically moves a centre by 0.1 eV, or by 0.3 for an early metal's d and 0.7 for a metal's p."}, "notes": ["The DFT code projects the states on free atoms' orbitals, made orthogonal by Löwdin's method, and our own script averages over energy, so counts and shares are approximate.", "A shell's centre is the mean energy of the middle 80% of its filled states, over all its element's atoms, and its marks are the means around their 10% and 90% points. Its count includes its share of the bonds, so a formally empty shell has one too.", "What a shell has below the lowest energy that is counted, as in the 2s bands of N, O and F, is left out, so its count can be short.", "Energies are from the valence-band top, and states are counted down to −12 eV. A shell may have gaps between its marks, so its centre is a mean and needn't be a level. Weight in a distant band can pull a mark far out, and the centre too.", "The U lowers the filled states of the shell that it acts on and raises the empty ones, so these figures depend on its size.", "In reality the 5f states of Am are much changed by spin–orbit coupling and by correlation, which are left out, so their figures are only a rough guide.", "The shares of the highest filled and the lowest empty state are means over any states that are degenerate with them. Those within 0.3 eV can differ, since a flatter band nearby can outweigh that state.", "The rest of the states lies in shells that aren't named, such as most elements' outer s, or in no orbital, as between the atoms. Most metals' empty p shells aren't projected on, so their neighbours' counts and shares take in part of that weight.", "The d shells of Ce and Am are wide enough to take in part of the neighbours' states, so their weight in the filled states can be too high.", "These states are calculated without spin–orbit coupling, which would split Ce 4f and Ta 5d, and could mix or swap the make-up of the band edges.", "The remaining notes are on the crystal's structure and ground state.", "One compound that might be among its lowest competing phases, Ce₅Am₁₁O₂₄ (structure by analogy, space group P1, with 40 atoms in its primitive cell), went uncalculated, so the energy above the hull may be too low.", "Nearly all the compounds of Am from which the hull is built are copies of like elements' compounds, so a missing competing phase is likelier than usual.", "A partly filled 5f shell has several states in r²SCAN, and a calculation can end in one that is up to 0.1 eV per atom above the lowest, with another gap and another ranking of the magnetic orders. In our tests against measurement, r²SCAN bound trivalent americium too weakly, by about 0.8 eV for each Am atom, and tetravalent by 0.4. So it can make americium divalent where it really isn't.", "The ground state's moments on americium are the spins alone, without the orbital moments that spin–orbit coupling brings. In trivalent americium, the usual kind, the orbital moment cancels the spin, so americium may really have no moment.", "r²SCAN puts the filled 5f levels of americium too high and the empty ones too low, so the real gap may be much wider than r²SCAN's, as it was by 1.5 to 2 eV in our tests of three dioxides.", "The ground state's two gaps alone don't show whether spin–orbit coupling has inverted the bands.", "With spin–orbit coupling a gap in r²SCAN+U is usually too narrow, unless the bands are inverted, so it needn't be nearer the real one than the gap without.", "r²SCAN+U can choose the wrong magnetic order, or give one to a crystal that really has none."], "caution": "The crystal's structure or ground state is in some doubt; see the notes after the results.", "structure": {"cell": {"a": 5.844, "b": 6.027, "c": 10.157, "beta": 124.52}, "sites": [["Ce", "2a", 0, 0, 0], ["Am", "4e", 0.2694, 0.0521, 0.7499], ["Ta", "2d", 0.5, 0, 0.5], ["O", "4e", 0.1617, 0.0399, 0.2757], ["O", "4e", 0.2845, 0.6855, 0.0573], ["O", "4e", 0.3891, 0.227, 0.0659]], "relaxed_in": "r²SCAN+U (U = 1 eV on Ce)", "starting_structure": "a guess, made by putting other elements into another crystal's structure, with its cell estimated from like compounds, by learned potentials and a fit to DFT's volumes"}, "values": {"filled_shells": {"Ce 5d": {"electrons_per_atom": 1.2, "centre_eV": -5.59, "lower_mark_eV": -7.3, "upper_mark_eV": -1.7}, "Ce 4f": {"electrons_per_atom": 1.2, "centre_eV": -0.88, "lower_mark_eV": -4.6, "upper_mark_eV": -0.2}, "Am 6d": {"electrons_per_atom": 0.9, "centre_eV": -5.56, "lower_mark_eV": -7.1, "upper_mark_eV": -2.5}, "Am 5f": {"electrons_per_atom": 6.8, "centre_eV": -0.2, "lower_mark_eV": -0.6, "upper_mark_eV": -0.1}, "Ta 5d": {"electrons_per_atom": 2.4, "centre_eV": -6.71, "lower_mark_eV": -7.3, "upper_mark_eV": -4.1}, "O 2p": {"electrons_per_atom": 4.8, "centre_eV": -5.35, "lower_mark_eV": -7.0, "upper_mark_eV": -4.1}}, "shares_within_0.3_eV_of_the_valence_band_top_percent": {"Am 5f": 93, "O 2p": 2, "Ce 4f": 1, "Am 6d": 1, "Ta 5d": 1, "Ce 5d": 1, "the rest": 1}, "shares_within_0.3_eV_of_the_conduction_band_bottom_percent": {"Ta 5d": 46, "Ce 5d": 17, "Am 5f": 11, "Am 6d": 9, "O 2p": 8, "Ce 4f": 7, "the rest": 3}, "shares_of_the_highest_filled_state_percent": {"Am 5f": 86, "Ce 4f": 7, "O 2p": 4, "Am 6d": 2, "the rest": 1}, "shares_of_the_lowest_empty_state_percent": {"Ta 5d": 47, "Ce 5d": 26, "Am 6d": 11, "Am 5f": 10, "O 2p": 4, "the rest": 2}}, "ground_state": {"method": "r²SCAN+U", "program": "dft", "energy_above_hull_meV_per_atom": 22, "magnetic_order": "antiferromagnetic", "kind_of_order_is_decided_in_this_method": false}, "notes_on_the_results": {"notes": ["The remaining notes are on the crystal's structure and ground state.", "The magnetic order is undecided, since the lowest states are too close to rank with confidence.", "The electrons with a U may settle in several states, and this is the lowest that a search found in this cell."]}, "run_times": {"this_property": ["r²SCAN+U single point with density of states (20 atoms, 100 k-points, 630-point k-mesh for the density of states, spin-polarised): 7.7 min on 16 vCPUs (Intel Xeon)."]}}